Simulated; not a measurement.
{"formula": "BaSnS2", "space_group": "Pm", "property": "piezoelectric response", "method": {"name": "r²SCAN+rVV10, from the Berry phases and stresses of strained cells, the Born charges and the vibrations at Γ, at 0 K, with the response to a field in r²SCAN", "program": "dft", "known_error": "In our tests of r²SCAN on three crystals like wurtzite, d₃₃ was 2 to 20% from the measured one, and a soft crystal's coefficients, or those whose electrons' and atoms' parts largely cancel, can be much further off."}, "notes": ["The coefficients are the independent ones of one domain, in Voigt's notation, with x along a and y in the plane of a and b. e is for a held strain, and d for a free crystal. Both change sign in the inverted crystal.", "The values leave out spin–orbit coupling."], "caution": "The crystal's structure or ground state is in some doubt; see the notes after the results.", "structure": {"cell": {"a": 4.353, "b": 4.347, "c": 6.107, "beta": 105.54}, "sites": [["Ba", "1a", 0, 0, 0], ["Sn", "1b", 0.3706, 0.5, 0.4716], ["S", "1a", 0.7244, 0, 0.4508], ["S", "1b", 0.4631, 0.5, 0.8879]], "relaxed_in": "r²SCAN+rVV10", "starting_structure": "a calculated one from the Alexandria database"}, "values": {"largest_longitudinal_e_C_per_m2": 0.42, "largest_longitudinal_d_pC_per_N": 10.5, "largest_shear_d_pC_per_N": 22.5, "size_of_hydrostatic_d_pC_per_N": 5.1, "largest_longitudinal_g_mV_m_per_N": 92.1, "largest_thickness_coupling_k2_percent": 2.3, "largest_shear_thickness_coupling_k2_percent": 4.3, "largest_clamped_film_e31f_C_per_m2": 0.48, "largest_harvesting_figure_GPa": 1.8, "e_C_per_m2": {"e11": 0.4, "e12": -0.08, "e13": -0.11, "e15": -0.1, "e24": -0.3, "e26": 0.31, "e31": -0.16, "e32": 0.02, "e33": -0.09, "e35": -0.26}, "d_pC_per_N": {"d11": 10.0, "d12": -5.4, "d13": -2.2, "d15": -1.4, "d24": -10.1, "d26": 8.5, "d31": -7.5, "d32": 4.7, "d33": -1.7, "d35": -19.7}, "elastic_constants_GPa": {"C11": 63.5, "C12": 37.4, "C13": 22.5, "C22": 72.8, "C23": 30.8, "C33": 79.1, "C44": 30.3, "C55": 17.0, "C66": 38.2, "C15": -9.1, "C25": -0.4, "C35": -3.7, "C46": 1.0}}, "ground_state": {"method": "r²SCAN+rVV10", "program": "dft", "energy_above_hull_meV_per_atom": 8, "magnetic_order": "none"}, "notes_on_the_results": {"notes": ["The longitudinal e is largest in size along (x, y, z) = (−0.99, 0.00, 0.14), at −0.42 C/m². Of that, −0.08 comes from the electrons with the atoms held, and −0.34 from the atoms' shifts, to which the vibration at 196 cm⁻¹ (80% S and 11% Ba, by kinetic energy) gives −0.26.", "A plate's most nearly longitudinal thickness vibration has a coupling k² of up to 2.3%, with the plate's normal along (x, y, z) = (−1.00, 0.00, 0.07). Along it, the static permittivity with the cell held is 12.4, and the stiffness against stretching is 66 GPa. A shear thickness vibration's k² is up to 4.3%, with the normal along (x, y, z) = (0.15, 0.00, 0.99). Its motion is along (x, y, z) = (1.00, 0.00, −0.04), with an e of 0.28 C/m² in size and a stiffness at zero field of 15.3 GPa. The static permittivity along that normal is 13.1.", "In a film that its substrate holds in the plane, the transverse coefficient e₃₁,f, which is the charge on its faces for a stretch in the plane, is up to 0.48 C/m² in size, with the film's normal along (x, y, z) = (0.41, 0.41, 0.81). With that normal, e₃₁,f is +0.48 C/m² for a stretch along (x, y, z) = (0.64, 0.51, −0.58), against −0.05 for one across that. Of the +0.48, −0.12 comes from the electrons with the atoms held, and +0.60 from the atoms' shifts. The harvesting figure e₃₁,f²/ε is up to 1.8 GPa, with the normal along (x, y, z) = (−0.38, 0.00, 0.93), where e₃₁,f is 0.44 C/m² in size and the film's relative permittivity is 12.6.", "In size, the largest longitudinal d is 10.5 pC/N, along (x, y, z) = (−0.99, 0.00, 0.12). The largest voltage coefficient g of a plate with electrodes on its faces, which is d over the free crystal's permittivity, both along its normal, is 92.1 mV m/N, along (x, y, z) = (−0.99, 0.00, 0.12). The largest shear coefficient of any cut is 22.5 pC/N in size, with the field along (x, y, z) = (−0.49, 0.00, 0.87), and the shear in the plane normal to the field. The hydrostatic coefficient, which is the polarisation that an equal pressure on all sides gives, is 5.1 pC/N in size.", "The remaining notes are on the crystal's structure and ground state.", "The crystal lies 8 meV per atom above another structure of this formula, a measured one (COD 2106986) in space group P2_1/c.", "At its size, the gap in r²SCAN+rVV10 is typically 20 to 40% too narrow, by our tests, and can be under half the real one."]}, "run_times": {"this_property": ["r²SCAN+rVV10 finite-difference Γ-point phonons with their ground state (4 atoms, 200 k-points): 35 s on 16 vCPUs (Intel Xeon).", "r²SCAN DFPT permittivity and Born charges with their ground state (4 atoms, 200 k-points, 770-point k-mesh for the density and further k-points of its own for the field's response): 47 s on 16 vCPUs (AMD EPYC).", "r²SCAN+rVV10 single point with Berry-phase polarisation, 9 runs (4 atoms, 384 k-points): 21 to 30 s each on 4 vCPUs (Intel Xeon), summing to 3.8 min.", "Together these used 37 vCPU-minutes."]}}